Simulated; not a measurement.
{"formula": "SrCe2N3", "space_group": "P6_3/mmc", "property": "magnetic ground state among collinear orders", "method": {"name": "r²SCAN", "program": "dft", "known_error": "On compounds of Ce, Yb and the actinides in our tests, it told rightly whether a magnet has a net moment or is an antiferromagnet in 29 of 41, and gave moments to 30 of 43 that have no magnetic order."}, "notes": ["The moments are spins alone, and a site's is that within a sphere whose radius is about 0.4 of its atom's shortest bond.", "A label such as N1 counts that element's sites, in the structure's order.", "r²SCAN leaves the 4f electron of trivalent Ce at the Fermi level, which can make an insulator a metal. A partly filled 4f shell has several states in r²SCAN, and a calculation can end in one that is up to 0.1 eV per atom above the lowest.", "r²SCAN can give a metal moments that are too large, or that the real one lacks, and can choose the wrong order.", "The moment on Ce is the spin alone, without the orbital moment, which opposes the spin and is usually larger."], "caution": "Some of these results are doubtful; see the notes after them.", "structure": {"cell": {"a": 3.619, "c": 17.984}, "sites": [["Sr", "2b", 0, 0, 0.25], ["Ce", "4f", "1/3", "2/3", 0.0835], ["N", "2a", 0, 0, 0], ["N", "4f", "1/3", "2/3", 0.6511]], "relaxed_in": "r²SCAN", "starting_structure": "a calculated one from the Alexandria database"}, "values": {"magnetic_order": "antiferromagnetic", "kind_of_order_is_decided_in_this_method": false, "net_moment_μB_per_formula_unit": 0.0, "site_moments_μB": {"Ce": [0.42, -0.42], "N1": [0.05, -0.05]}, "list_of_orders": [{"order": "parallel spins", "energy_meV_per_magnetic_atom": 0}, {"order": "the ground state's order (spins opposed in none of the Ce–Ce pairs at 3.62 Å, none at 3.66 Å, none at 5.15 Å and all at 5.99 Å)", "energy_meV_per_magnetic_atom": 0.1}, {"order": "spins opposed in none of the Ce–Ce pairs at 3.62 Å, half at 3.66 Å, half at 5.15 Å and half at 5.99 Å", "energy_meV_per_magnetic_atom": 4.7}, {"order": "spins opposed in none of the Ce–Ce pairs at 3.62 Å, all at 3.66 Å, all at 5.15 Å and none at 5.99 Å", "energy_meV_per_magnetic_atom": 9.4}]}, "ground_state": {"method": "r²SCAN", "program": "dft", "energy_above_hull_meV_per_atom": 13}, "notes_on_the_results": {"notes": ["By their coarse meshes of k-points, the list's energies can be several meV off.", "The magnetic order is undecided, since the lowest states are too close to rank with confidence. One of them has a net moment of 1.0 μB per formula unit, and the values are for another. Spins are parallel out to 5.15 Å, and opposed in all of the Ce–Ce pairs at 5.99 Å and in none at 6.27 Å. The spins form (001) layers 3.0 to 6.0 Å apart, two up and two down. The pairs that N bridges at over 140° are Ce–N–Ce at 5.15 Å (180°), all parallel.", "This is the lowest state found from 16 collinear starts. The list's distances and energies, per Ce, are from rougher runs with fewer k-points, on the structure relaxed from parallel spins. With the full k-points, and relaxed only where that promised a gain, this state lies 0.3 meV per Ce below parallel spins. Relaxing this order promised next to no gain, so its structure is the one to which the parallel start relaxed. The list leaves out further states, from +9.5 up."]}}